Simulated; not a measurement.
{"formula": "Ni8Ge2B3", "space_group": "Pmmn", "property": "orbital make-up of the electronic states", "method": {"name": "r²SCAN, with Löwdin's projections of the states", "program": "our DFT code", "known_error": "In our tests on 61 crystals, our DFT code and VASP agreed within 0.05 eV on a centre and 1 point on a share nine times in ten, but another choice of orbitals often changes a share by 10 to 60% of itself, and typically moves a centre by 0.1 eV, or by 0.3 for an early metal's d and 0.7 for a metal's p."}, "notes": ["Our DFT code projects the states on free atoms' orbitals, made orthogonal by Löwdin's method, and our own script averages over energy, so counts and shares are approximate.", "A shell's centre is the mean energy of the middle 80% of its filled states, over all its element's atoms, and its marks are the means around their 10% and 90% points. Its count includes its share of the bonds, so a formally empty shell has one too.", "Energies are from the Fermi level, and states are counted down to −12 eV, or −17 for Ge 4s, Ge 4p and B 2p. A shell may have gaps between its marks, so its centre is a mean and needn't be a level. Weight in a distant band can pull a mark far out, and the centre too.", "Densities of states are of both spins, and are converged to about 5%, except beside narrow peaks and in dips. Those at the Fermi level are averaged over about 0.1 eV, so beside a steep edge they take in its tail.", "The rest of the states lies in shells that aren't named, such as most elements' outer s, or in no orbital, as between the atoms. Most metals' empty p shells aren't projected on, so their neighbours' counts and shares take in part of that weight."], "structure": {"origin_choice": 2, "cell": {"a": 2.929, "b": 14.52, "c": 6.017}, "sites": [["Ni", "2a", 0.25, 0.25, 0.0754], ["Ni", "2b", 0.25, 0.75, 0.2979], ["Ni", "4e", 0.25, 0.0235, 0.2006], ["Ni", "4e", 0.25, 0.1049, 0.6334], ["Ni", "4e", 0.25, 0.6634, 0.6594], ["Ge", "4e", 0.25, 0.6256, 0.0378], ["B", "2a", 0.25, 0.25, 0.4568], ["B", "4e", 0.25, 0.5327, 0.5402]], "relaxed_in": "r²SCAN", "starting_structure": "a measured one from the Crystallography Open Database"}, "values": {"filled_shells": {"Ni 3d": {"electrons_per_atom": 8.8, "centre_eV": -2.42, "lower_mark_eV": -4.7, "upper_mark_eV": -1.0}, "Ge 4s": {"electrons_per_atom": 1.5, "centre_eV": -9.97, "lower_mark_eV": -12.1, "upper_mark_eV": -4.7}, "Ge 4p": {"electrons_per_atom": 3.1, "centre_eV": -4.75, "lower_mark_eV": -8.0, "upper_mark_eV": -1.8}, "B 2p": {"electrons_per_atom": 2.8, "centre_eV": -5.49, "lower_mark_eV": -9.5, "upper_mark_eV": -2.2}}, "states_at_the_fermi_level_per_eV_per_atom": 0.24, "mean_states_per_eV_per_atom_in_ranges_from_the_fermi_level": {"−1.5 to 0 eV": 1.09, "−0.3 to 0 eV": 0.25, "0 to 0.3 eV": 0.24, "0 to 1.5 eV": 0.33}, "shares_at_the_fermi_level_percent": {"Ni 3d": 69, "B 2p": 12, "Ge 4p": 10, "Ge 4s": 3, "the rest": 7}, "states_at_the_fermi_level_per_eV_per_atom_of_its_element": {"Ni 3d": 0.27, "Ge 4s": 0.04, "Ge 4p": 0.15, "B 2p": 0.13}}, "ground_state": {"method": "r²SCAN", "program": "our DFT code", "energy_above_hull_meV_per_atom": 0, "magnetic_order": "none"}, "notes_on_the_results": {"notes": ["Within 1.5 eV of the Fermi level the density of states, per eV and atom and averaged over about 0.1 eV, is highest (2.49) at the lower end of that range. Within 1.5 eV of the Fermi level it is lowest (0.24) at −0.05 eV."]}, "run_times": {"this_property": ["Our DFT code, r²SCAN single point with density of states (26 atoms, 216 k-points, 1,210-point k-mesh for the density of states): 91 s on 16 vCPUs (AMD EPYC)."]}}